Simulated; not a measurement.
{"formula": "VCr2C2", "space_group": "Cmcm", "property": "surface energy and work function", "of": {"face": "(1 3 0)", "termination": "V, with C at 0.12 Å beneath it as cut"}, "method": {"name": "r²SCAN on a slab", "program": "dft", "known_error": "In our r²SCAN tests on four faces of Fe and Ni, work functions were 0.25 to 1.0 eV too low, and Fe's mean surface energy matched measurement; other magnets' are untested."}, "notes": ["The slab was started in the crystal's magnetic order, and no other was tried at the face.", "The surface stress is rough: in our test on one face of a metal, it went from 0.8 to 1.9 N/m with the mesh and the thickness.", "The moments are sizes, for each element's outermost atoms, however deep those lie. Each is within a sphere whose radius is about 0.4 of its atom's shortest bond, so a change in that bond at the face changes the value by that alone.", "The cut breaks 26.5 V–Cr (2.77 to 2.90 Å), 17.7 Cr–C (2.04 to 2.19 Å), 17.7 Cr–Cr (2.75 to 2.92 Å), 4.4 V–C (2.00 Å) and 4.4 V–V (2.88 Å) bonds per nm², for the two new faces together.", "The slab is bare and stoichiometric. A learned potential (PET-OMat) chose its cut and starting positions, from which r²SCAN relaxed it. A reconstruction may have been missed, and no other thickness was tried.", "The remaining notes are on the crystal's structure and ground state.", "r²SCAN puts the magnetic metals Cr, Fe and Co too low in energy beside many of their compounds, so one that has been made can seem unstable, most of all where that element is among its competing phases.", "r²SCAN can give a metal moments that are too large, or that the real one lacks, and can choose the wrong order."], "caution": "The crystal's structure or ground state is in some doubt; see the notes after the results.", "values": {"surface_energy_J_per_m2": 2.04, "work_function_eV": 4.38, "tensile_surface_stress_averaged_over_directions_N_per_m": 3.0, "outer_atoms_move_out_from_slab_middle_A": {"V": -0.14}, "moment_within_spheres_of_topmost_atoms_μB": {"Cr": 2.4}, "their_moment_within_spheres_in_the_crystal_μB": {"Cr": 1.83}}, "structure": {"cell": {"a": 2.877, "b": 9.451, "c": 7.074}, "sites": [["V", "4c", 0, 0.0918, 0.25], ["Cr", "8f", 0, 0.3573, 0.0797], ["C", "4a", 0, 0, 0], ["C", "4c", 0, 0.7375, 0.25]], "relaxed_in": "r²SCAN", "starting_structure": "a calculated one from the Alexandria database", "slab": {"atoms": 60, "thickness_A": 12.8, "surface_cell": {"a": 6.39, "b": 7.07, "gamma": 90.0}}}, "ground_state": {"method": "r²SCAN", "program": "dft", "energy_above_hull_meV_per_atom": 79, "magnetic_order": "antiferromagnetic"}, "notes_on_the_results": {"notes": ["The remaining notes are on the crystal's structure and ground state.", "In its magnetic order, a distortion shifts atoms by up to 0.02 Å, which is averaged out in the structure that is given."]}, "run_times": {"this_property": ["The learned potential PET-OMat, first guess at the structure, which DFT may not use (20 atoms): 13 s on 4 vCPUs (AMD EPYC).", "The learned potential PET-OMat, screening and relaxations of candidate slabs, 4 runs: from 78 s (at most 96 atoms, 1 face) to 5.0 min (at most 96 atoms, 8 faces) on 16 vCPUs, summing to 9.7 min.", "r²SCAN relaxation in a fixed cell, 3 runs (spin-polarised, cell with vacuum): from 3.2 min (40 atoms, 56 k-points, 6 steps) to 4.3 min (60 atoms, 42 k-points, 7 steps) on 16 vCPUs (AMD EPYC), summing to 11 min.", "r²SCAN single point, 6 runs (spin-polarised): from 79 s (20 atoms, 1,120 k-points) to 3.8 min (60 atoms, 72 k-points, cell with vacuum) on 16 vCPUs (AMD EPYC), summing to 14 min.", "Together these used 9.3 vCPU-hours.", "These runs were for 3 cuts of its faces together."]}}